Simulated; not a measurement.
{"series": "Ions by the loss of X from GeEt3X, in the gas", "what_changes": "the ligand X", "about": "These values are gathered from the members' own records, and the series may have further members that aren't given here. A pair of members is compared in the methods that have both. The methods disagree on it if two put it in opposite orders, each by more than any stated margin, and it's otherwise too close to tell if one is within that margin. Signs are counted likewise. A percentage is null where the mean size is within the margin. Agreement between methods doesn't show that they're right.", "quantities": [{"quantity": "the threshold at 0 K of dissociative attachment, with the electron on what is lost, in eV", "methods_and_checks": ["A threshold is the least energy that an electron has to bring for the parts at rest, with no barrier or resonance calculated, and a negative one means that the step gives out energy. Single points in PySCF, in a triple-zeta basis with diffuse functions (quadruple zeta for CCSD(T)), on ωB97X-D3(BJ) structures, with a shared spin–orbit shift and, unless the value is vertical, zero-point energy. A member may never have been made. Each ion has the lowest form that any start reached. Other isomers weren't searched for, and may lie lower. Thresholds of attachment aren't checked against measurements."], "members": [{"member": "e⁻ + GeHEt3 → GeEt3 + H⁻ (X = H)", "ωB97M-V": 2.84, "PBE0-D3(BJ)": 2.89, "r²SCAN-D4": 2.81, "B2GP-PLYP-D3(BJ)": 3.04, "CCSD(T)": 2.93}, {"member": "e⁻ + GeEt4 → GeEt3 + C2H5⁻ (X = Et)", "ωB97M-V": 3.52, "PBE0-D3(BJ)": 3.53, "r²SCAN-D4": 3.4, "B2GP-PLYP-D3(BJ)": 3.59, "CCSD(T)": 3.57}, {"member": "e⁻ + GeEt3Cl → GeEt3 + Cl⁻ (X = Cl)", "ωB97M-V": 0.96, "PBE0-D3(BJ)": 0.96, "r²SCAN-D4": 0.89, "B2GP-PLYP-D3(BJ)": 1.0}], "agreement": {"margin": 0.05, "all methods": {"on_each_member's_sign": {"agree": 3, "disagree": 0}, "on_each_pair's_order": {"agree": 3, "disagree": 0}}, "PBE0-D3(BJ) against ωB97M-V": {"on_each_member's_sign": {"agree": 3, "disagree": 0}, "on_each_pair's_order": {"agree": 3, "disagree": 0}, "mean_difference": 0.02, "mean_absolute_difference_as_percent_of_the_mean_size": 0.8, "mean_absolute_difference_in_changes_between_members_as_percent_of_their_mean_size": 2.0}, "r²SCAN-D4 against ωB97M-V": {"on_each_member's_sign": {"agree": 3, "disagree": 0}, "on_each_pair's_order": {"agree": 3, "disagree": 0}, "mean_difference": -0.0733, "mean_absolute_difference_as_percent_of_the_mean_size": 3.0, "mean_absolute_difference_in_changes_between_members_as_percent_of_their_mean_size": 3.5}, "B2GP-PLYP-D3(BJ) against ωB97M-V": {"on_each_member's_sign": {"agree": 3, "disagree": 0}, "on_each_pair's_order": {"agree": 3, "disagree": 0}, "mean_difference": 0.103, "mean_absolute_difference_as_percent_of_the_mean_size": 4.2, "mean_absolute_difference_in_changes_between_members_as_percent_of_their_mean_size": 6.3}, "CCSD(T) against ωB97M-V": {"on_each_member's_sign": {"agree": 2, "disagree": 0}, "on_each_pair's_order": {"agree": 1, "disagree": 0}, "mean_difference": 0.07, "mean_absolute_difference_as_percent_of_the_mean_size": 2.2, "mean_absolute_difference_in_changes_between_members_as_percent_of_their_mean_size": 5.9}}}, {"quantity": "the threshold at 0 K of dissociative ionisation, in eV", "methods_and_checks": ["A threshold is the least energy that an electron has to bring for the parts at rest, with no barrier or resonance calculated, and a negative one means that the step gives out energy. Single points in PySCF, in a triple-zeta basis with diffuse functions (quadruple zeta for CCSD(T)), on ωB97X-D3(BJ) structures, with a shared spin–orbit shift and, unless the value is vertical, zero-point energy. A member may never have been made. Each ion has the lowest form that any start reached. Other isomers weren't searched for, and may lie lower. The check that follows covers only the members that are marked as within it. On 16 measured thresholds of dissociative ionisation (of halomethanes, three hydrides and three carbonyls), ωB97M-V is off by a mean of 0.25 eV (2.1%), which passes the limit of 3% that was set beforehand, as do its trends."], "members": [{"member": "e⁻ + GeHEt3 → GeEt3⁺ + H + 2 e⁻ (X = H)", "ωB97M-V": 9.62, "PBE0-D3(BJ)": 9.5, "r²SCAN-D4": 9.61, "B2GP-PLYP-D3(BJ)": 9.58, "CCSD(T)": 9.77}, {"member": "e⁻ + GeEt4 → GeEt3⁺ + C2H5 + 2 e⁻ (X = Et)", "ωB97M-V": 9.29, "PBE0-D3(BJ)": 9.17, "r²SCAN-D4": 9.08, "B2GP-PLYP-D3(BJ)": 9.28, "CCSD(T)": 9.46}, {"member": "e⁻ + GeEt3Cl → GeEt3⁺ + Cl + 2 e⁻ (X = Cl)", "ωB97M-V": 10.56, "PBE0-D3(BJ)": 10.51, "r²SCAN-D4": 10.59, "B2GP-PLYP-D3(BJ)": 10.54}], "agreement": {"margin": 0.05, "all methods": {"on_each_member's_sign": {"agree": 3, "disagree": 0}, "on_each_pair's_order": {"agree": 3, "disagree": 0}}, "PBE0-D3(BJ) against ωB97M-V": {"on_each_member's_sign": {"agree": 3, "disagree": 0}, "on_each_pair's_order": {"agree": 3, "disagree": 0}, "mean_difference": -0.0967, "mean_absolute_difference_as_percent_of_the_mean_size": 1.0, "mean_absolute_difference_in_changes_between_members_as_percent_of_their_mean_size": 5.5}, "r²SCAN-D4 against ωB97M-V": {"on_each_member's_sign": {"agree": 3, "disagree": 0}, "on_each_pair's_order": {"agree": 3, "disagree": 0}, "mean_difference": -0.0633, "mean_absolute_difference_as_percent_of_the_mean_size": 0.8, "mean_absolute_difference_in_changes_between_members_as_percent_of_their_mean_size": 18.9}, "B2GP-PLYP-D3(BJ) against ωB97M-V": {"on_each_member's_sign": {"agree": 3, "disagree": 0}, "on_each_pair's_order": {"agree": 3, "disagree": 0}, "mean_difference": -0.0233, "mean_absolute_difference_as_percent_of_the_mean_size": 0.2, "mean_absolute_difference_in_changes_between_members_as_percent_of_their_mean_size": 2.4}, "CCSD(T) against ωB97M-V": {"on_each_member's_sign": {"agree": 2, "disagree": 0}, "on_each_pair's_order": {"agree": 1, "disagree": 0}, "mean_difference": 0.16, "mean_absolute_difference_as_percent_of_the_mean_size": 1.7, "mean_absolute_difference_in_changes_between_members_as_percent_of_their_mean_size": 6.1}}}, {"quantity": "the threshold at 0 K of dissociative attachment, with the electron on what remains, in eV", "methods_and_checks": ["A threshold is the least energy that an electron has to bring for the parts at rest, with no barrier or resonance calculated, and a negative one means that the step gives out energy. Single points in PySCF, in a triple-zeta basis with diffuse functions (quadruple zeta for CCSD(T)), on ωB97X-D3(BJ) structures, with a shared spin–orbit shift and, unless the value is vertical, zero-point energy. A member may never have been made. Each ion has the lowest form that any start reached. Other isomers weren't searched for, and may lie lower. Thresholds of attachment aren't checked against measurements."], "members": [{"member": "e⁻ + GeHEt3 → GeEt3⁻ + H (X = H)", "ωB97M-V": 2.29, "PBE0-D3(BJ)": 2.29, "r²SCAN-D4": 2.25, "B2GP-PLYP-D3(BJ)": 2.3, "CCSD(T)": 2.3}, {"member": "e⁻ + GeEt4 → GeEt3⁻ + C2H5 (X = Et)", "ωB97M-V": 1.95, "PBE0-D3(BJ)": 1.95, "r²SCAN-D4": 1.72, "B2GP-PLYP-D3(BJ)": 2.0, "CCSD(T)": 1.99}, {"member": "e⁻ + GeEt3Cl → GeEt3⁻ + Cl (X = Cl)", "ωB97M-V": 3.23, "PBE0-D3(BJ)": 3.29, "r²SCAN-D4": 3.23, "B2GP-PLYP-D3(BJ)": 3.26}], "agreement": {"margin": 0.05, "all methods": {"on_each_member's_sign": {"agree": 3, "disagree": 0}, "on_each_pair's_order": {"agree": 3, "disagree": 0}}, "PBE0-D3(BJ) against ωB97M-V": {"on_each_member's_sign": {"agree": 3, "disagree": 0}, "on_each_pair's_order": {"agree": 3, "disagree": 0}, "mean_difference": 0.02, "mean_absolute_difference_as_percent_of_the_mean_size": 0.8, "mean_absolute_difference_in_changes_between_members_as_percent_of_their_mean_size": 4.7}, "r²SCAN-D4 against ωB97M-V": {"on_each_member's_sign": {"agree": 3, "disagree": 0}, "on_each_pair's_order": {"agree": 3, "disagree": 0}, "mean_difference": -0.09, "mean_absolute_difference_as_percent_of_the_mean_size": 3.6, "mean_absolute_difference_in_changes_between_members_as_percent_of_their_mean_size": 18.0}, "B2GP-PLYP-D3(BJ) against ωB97M-V": {"on_each_member's_sign": {"agree": 3, "disagree": 0}, "on_each_pair's_order": {"agree": 3, "disagree": 0}, "mean_difference": 0.03, "mean_absolute_difference_as_percent_of_the_mean_size": 1.2, "mean_absolute_difference_in_changes_between_members_as_percent_of_their_mean_size": 3.1}, "CCSD(T) against ωB97M-V": {"on_each_member's_sign": {"agree": 2, "disagree": 0}, "on_each_pair's_order": {"agree": 1, "disagree": 0}, "mean_difference": 0.025, "mean_absolute_difference_as_percent_of_the_mean_size": 1.2, "mean_absolute_difference_in_changes_between_members_as_percent_of_their_mean_size": 8.8}}}]}